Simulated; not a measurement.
{"formula": "CsBiF4", "space_group": "Cmcm", "property": "relaxed structure and formation energy", "method": {"name": "r²SCAN", "program": "dft", "known_error": "On oxides and halides in our tests, it missed measured formation enthalpies by 0.07 eV per atom and volumes by 1% on average. Its competing phases and elements may have used any of our builds. Put on one zero, their energies agreed within 0.13 meV per atom in nine of ten, but about one magnetic run in fifty ended in another state."}, "notes": ["A learned potential took the relaxation's first steps, and DFT finished it. No distortion of lower symmetry was looked for, except any that an order of spins or orbitals brings, so the crystal may be unstable against one.", "The values with spin–orbit coupling rest on a further run, with no atom moved. All the others leave it out. In our tests on four compounds of Pb, formation energies lay 0.12 eV per atom below measured enthalpies on average without the coupling, and 0.03 below with it.", "The hull is built from a list of measured and predicted phases of these elements, in the same method. Most of those were relaxed by a learned potential and then loosely by DFT, which in a few left the potential's cell as it was.", "Without spin–orbit coupling, which lowers free atoms of Tl, Pb, Bi and Po, the cohesive energy is too high.", "A label such as F1 counts that element's sites, in the structure's order.", "The formation energy is relative to bcc Cs, rhombohedral Bi and F₂ molecules.", "Without spin–orbit coupling, the gap in r²SCAN of a compound of Pb, Bi or Po can be far wider than the real one, as it is in PbTe and Bi₂Te₃.", "With spin–orbit coupling a gap in r²SCAN is usually too narrow, so it needn't be nearer the real one than the gap without."], "caution": "Some of these results are doubtful; see the notes after them.", "values": {"formation_energy_eV_per_atom": -2.725, "energy_above_hull_meV_per_atom": 43, "cohesive_energy_eV_per_atom": 3.81, "band_gap_eV": 3.96, "gap_is_direct": true, "least_direct_gap_eV": 3.96, "density_g_per_cm3": 4.85, "volume_Å3_per_atom": 23.84, "magnetic_order": "none", "formation_energy_with_spin_orbit_eV_per_atom": -2.629, "band_gap_with_spin_orbit_eV": 2.94, "least_direct_gap_with_spin_orbit_eV": 2.94, "dimensions_of_bonding": 3, "is_polar": false, "nearest_neighbours_Å": {"Bi–F": 2.17, "Cs–F": 3.03}, "neighbours": {"Cs": "8 F (4 at 3.03, 2 at 3.05 and 2 at 3.76 Å) [4 more F at 4.28 Å]", "Bi": "6 F (2 at 2.17, 2 at 2.30 and 2 at 2.35 Å) [BiF₆ octahedron, angles 86 to 96°]", "F1": "2 Bi at 2.35 Å (180° apart)", "F2": "2 Bi at 2.30 Å (170° apart) and 2 Cs at 3.76 Å", "F3": "1 Bi at 2.17 Å and 3 Cs (2 at 3.03 and 1 at 3.05 Å)"}, "lowest_mixture_of_other_formulas": [{"formula": "Cs2BiF5", "space_group": "Pnma", "share_of_atoms": 0.533, "formation_energy_eV_per_atom": -2.817, "structure_is_by_analogy": true}, {"formula": "CsBi3F10", "space_group": "Fm-3m", "share_of_atoms": 0.467, "formation_energy_eV_per_atom": -2.697, "structure_is_from": "Alexandria"}], "energy_above_that_mixture_meV_per_atom": 36}, "structure": {"cell": {"a": 4.571, "b": 17.946, "c": 6.974}, "sites": [["Cs", "4c", 0, 0.3232, 0.25], ["Bi", "4c", 0, 0.0874, 0.25], ["F", "4a", 0, 0, 0], ["F", "4c", 0, 0.599, 0.25], ["F", "8f", 0, 0.1749, 0.0361]], "relaxed_in": "r²SCAN", "before_relaxation": {"source": "a calculated one from the Alexandria database", "space_group": "Cmcm", "cell": {"a": 4.62, "b": 18.422, "c": 6.994}, "sites": [["Cs", "4c", 0, 0.319, 0.25], ["Bi", "4c", 0, 0.085, 0.25], ["F", "4a", 0, 0, 0], ["F", "4c", 0, 0.5921, 0.25], ["F", "8f", 0, 0.1721, 0.034]]}}, "notes_on_the_results": {"notes": ["Through its 6 F, Bi shares corners with 4 Bi (Bi–F–Bi 170 to 180°). That count leaves out Cs.", "The crystal lies 43 meV per atom above another structure of this formula, one built by analogy with a form of TlSbF₄, in space group P2_1/c. That structure has a formation energy of −2.768 eV per atom and 18.9 Å³ per atom, and is listed with 24 atoms in its primitive cell. On its own mesh of k-points, that structure's gap is 5.6 eV in r²SCAN.", "The relaxed crystal is itself among the listed phases, one from Alexandria.", "No moments survive from a start with parallel spins.", "The band gap is direct, at the zone-boundary point k = (0.5, 0.5, 0). Here k is in the reciprocal axes of the conventional cell."]}, "run_times": {"relaxation_and_ground_state": ["The learned potential PET-MAD, first guess at the structure, which DFT may not use (12 atoms): 11 s on 4 vCPUs (Intel Xeon).", "r²SCAN single point, 3 runs (12 atoms): from 5 s (24 k-points) to 14 s (160 k-points) on 4 vCPUs (AMD EPYC), summing to 29 s.", "r²SCAN relaxation (12 atoms, 36 k-points, 6 steps): 15 s on 4 vCPUs (AMD EPYC).", "r²SCAN single point with band energies (12 atoms, 36 k-points, bands at 63 k-points): 6 s on 16 vCPUs (AMD EPYC).", "r²SCAN single point with band energies, 2 runs (12 atoms, 36 k-points): 10 s (bands at 24 k-points) and 11 s (bands at 17 k-points) on 4 vCPUs (AMD EPYC).", "r²SCAN+SOC single point with band energies, 2 runs (12 atoms, 24 k-points): 6 s (bands at 13 k-points) and 9 s (with a search for the band edges over many further k-points) on 16 vCPUs (AMD EPYC).", "Together these used 11 vCPU-minutes."]}}